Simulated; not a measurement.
{"formula": "BaPtAsO6", "space_group": "P312", "property": "dielectric response", "method": {"name": "PBEsol+U (U = 2.5 eV on Pt) perturbation theory, at 0 K", "program": "dft", "known_error": "In our tests of PBEsol on magnetic insulators, nearly all with a U, the electronic permittivity was typically 17% above the measured one (17 crystals, whose mean errors ran from 5 to 40%), and the static one typically 15% off, mostly too high, and at worst by about 43% (19, many measured at room temperature), but no tested crystal had a moment on a 4d or 5d metal."}, "notes": ["HSE06, or a U, can also open a gap in a crystal that is really a metal, and an insulator's response then doesn't apply to it.", "The remaining notes are on the crystal's structure and ground state.", "Without a U, r²SCAN can turn an insulating oxide or halide with moments into a metal.", "r²SCAN can give a metal moments that are too large, or that the real one lacks, and can choose the wrong order."], "caution": "Some of these results are doubtful; see the notes after them.", "structure": {"cell": {"a": 5.089, "c": 5.825}, "sites": [["Ba", "1a", 0, 0, 0], ["Pt", "1d", "1/3", "2/3", 0.5], ["As", "1f", "2/3", "1/3", 0.5], ["O", "6l", 0.3887, 0.0195, 0.6814]], "relaxed_in": "r²SCAN", "starting_structure": "a calculated one from the Alexandria database"}, "values": {"static_permittivity": null, "electronic_permittivity": null, "ionic_permittivity": null, "refractive_index": null, "principal_refractive_indices": null, "birefringence": null, "reflectance_below_the_gap": null, "electronic_polarisability_Å3_per_formula_unit": null, "static_permittivity_tensor": null, "electronic_permittivity_tensor": null, "born_charges_e": null, "infrared_active_frequencies_cm-1": null, "permittivity_that_each_adds": null, "other_optical_frequencies_cm-1": null, "highest_polar_longitudinal_frequency_cm-1": null}, "ground_state": {"method": "r²SCAN", "program": "dft", "energy_above_hull_meV_per_atom": 75, "magnetic_order": "ferromagnetic", "kind_of_order_is_decided_in_this_method": false}, "notes_on_the_results": {"notes": ["No permittivity is given. In r²SCAN the gap is under 0.3 eV, so the crystal was relaxed again in PBEsol+U, with a U of 2.5 eV on Pt. These results are for that crystal, and the structure that is given is the one from which it began. The new cell is 0.8% smaller. In PBEsol+U the crystal has no gap, so it screens a steady field completely.", "The crystal has no gap in r²SCAN, and a separate run found one of 0.94 eV in HSE06. That gap is without spin–orbit coupling, which could narrow or close it.", "The remaining notes are on the crystal's structure and ground state.", "The magnetic order is undecided, since the lowest states are too close to rank with confidence.", "A distortion to a lower symmetry strains the crystal by up to 1.5% and shifts atoms by up to 0.04 Å, which is averaged out in the structure that is given."]}, "run_times": {"this_property": ["PBEsol+U single point, 12 runs (9 atoms, spin-polarised): from 7 s (45 k-points, light settings) to 17 s (63 k-points) on 4 vCPUs, summing to 2.2 min.", "PBEsol+U search for the lowest filling of the orbitals, 2 runs (9 atoms, 3×3×3 k-mesh, spin-polarised, light settings): 6 to 11 s each on 4 vCPUs.", "PBEsol+U relaxation, 2 runs (9 atoms, spin-polarised): 29 s (672 k-points, 2 steps) and 36 s (300 k-points, 9 steps) on 16 vCPUs.", "PBEsol+U single point with band energies, 3 runs (9 atoms, 672 k-points, spin-polarised): from 17 s (bands at 30 k-points) to 36 s (bands at 438 k-points) on 16 vCPUs (AMD EPYC), summing to 75 s.", "Together these used 47 vCPU-minutes."]}}